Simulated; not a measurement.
{"formula": "VCo", "space_group": "Pm-3m", "property": "magnetic moments under pressure", "method": {"name": "r²SCAN, from cells of slightly less and more volume with the shape and atoms relaxed, at 0 K", "program": "dft", "known_error": "In our tests of r²SCAN on three strongly magnetic metals, the net moment's fall with pressure was within 12% of the measured one in two of them, but three times too small in YFe₂, and in 29 crystals whose d ln m/d ln V was 1 or more, another meta-GGA found no magnetic order in half, and typically differed by a factor of two in the rest."}, "notes": ["The remaining notes are on the crystal's structure and ground state.", "r²SCAN can give a metal moments that are too large, or that the real one lacks, and can choose the wrong order."], "values": {"log_moment_slope_with_log_volume": 0.53, "hydrostatic_bulk_modulus_GPa": 211}, "structure": {"cell": {"a": 2.889}, "sites": [["V", "1a", 0, 0, 0], ["Co", "1b", 0.5, 0.5, 0.5]], "relaxed_in": "r²SCAN", "starting_structure": "a calculated one from the Materials Project"}, "ground_state": {"method": "r²SCAN", "program": "dft", "energy_above_hull_meV_per_atom": 0, "magnetic_order": "ferromagnetic"}, "notes_on_the_results": {"notes": ["With 2% less and more volume (steps of 0.02 in ln V), and the shape and atoms relaxed, in the same magnetic order, the pressure changes by +4.40 and −4.02 GPa, which is a bulk modulus of 211 GPa.", "The integral of the spin density's size, which is 1.10 μB per atom, changes by −1.01% when squeezed and by +1.12% when stretched, so d ln m/d ln V is 0.53. The net moment changes by −0.005 and +0.005 μB per formula unit."]}, "run_times": {"this_property": ["r²SCAN relaxation in a fixed cell, 3 runs (2 atoms, 8,788 k-points, spin-polarised, 1 step): 13 to 15 s each on 4 vCPUs (AMD EPYC), summing to 42 s."]}}